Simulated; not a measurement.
{"formula": "Ca2YAu6", "space_group": "C2/m", "property": "plasma frequency and Fermi velocity", "method": {"name": "r²SCAN", "program": "The DFT code and BoltzTraP2 26.3.1", "known_error": "In our tests on 28 metals, its plasma frequencies missed the measured ones by 13% in the median and were mostly too high, most of all in the magnets Fe and FeSn, at 1.7 and 2.6 times the measured."}, "notes": ["BoltzTraP2 interpolated the bands from 832 irreducible k-points. The sums over the Fermi surface are at 300 K, without spin–orbit coupling. The plasma frequency is Drude's, unscreened. All electrons are taken to have one mean free path λ, which isn't calculated. Correlations that make electrons heavier are left out."], "values": {"plasma_frequency_eV": 3.84, "rms_fermi_velocity_1e5_m_per_s": 5.88, "resistivity_times_mean_free_path_1e-16_ohm_m2": 20.8, "lowest_plasma_frequency_eV": 3.31, "highest_plasma_frequency_eV": 4.5, "resistivity_times_mean_free_path_along_best_axis_1e-16_ohm_m2": 15.2, "resistivity_times_mean_free_path_along_worst_axis_1e-16_ohm_m2": 28.3}, "structure": {"cell": {"a": 5.255, "b": 15.9, "c": 5.241, "beta": 119.3}, "sites": [["Ca", "4g", 0, 0.3336, 0], ["Y", "2c", 0, 0, 0.5], ["Au", "4i", 0.3419, 0, 0.1701], ["Au", "8j", 0.1679, 0.1649, 0.3395]], "relaxed_in": "r²SCAN", "starting_structure": "a calculated one from the Alexandria database"}, "ground_state": {"method": "r²SCAN", "program": "dft", "energy_above_hull_meV_per_atom": 87, "magnetic_order": "none"}, "notes_on_the_results": {"notes": ["The plasma frequency is 4.50 eV at 2° from c, 3.61 at 2° from the normal to the bc plane and 3.31 along b, with a root mean square of 3.84. On their own k-mesh, these sums have 0.35 states per eV and atom at the Fermi level.", "The resistivity times λ is 15.2 × 10⁻¹⁶ Ω m² along c, 23.4 normal to the bc plane and 28.3 along b, with a harmonic mean of 20.8."]}, "run_times": {"this_property": ["r²SCAN single point with band energies, 5 runs (9 atoms, 256 k-points): from 14 s (bands at 114 k-points) to 26 s (bands at 832 k-points) on 16 vCPUs (AMD EPYC), summing to 1.7 min.", "BoltzTraP2, band interpolation and Boltzmann transport, 3 runs (9 atoms): from 4 s (5 bands, 114 irreducible k-points) to 7 s (6 bands, 832 irreducible k-points) on 4 vCPUs (AMD EPYC), summing to 16 s.", "Together these used 29 vCPU-minutes."]}}